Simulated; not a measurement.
{"formula": "Sc2Ti2O5Se2", "space_group": "I4/mmm", "property": "dielectric response", "method": {"name": "r²SCAN perturbation theory, at 0 K", "program": "dft"}, "notes": ["In our tests on crystals that have gaps under 1.5 eV and no Pb or Bi, the electronic permittivity was up to 40% off.", "The indices and the reflectance, at normal incidence, hold well below the gap and above the vibrations, and the polarisability is by Clausius and Mossotti's relation. A single permittivity is a mean over directions, and the single index and the reflectance follow from the mean electronic permittivity. The principal indices are listed lowest first, and the birefringence is their spread.", "Tensors have x along a and y in the plane of a and b, and a Born tensor is that of the atom at its site's listed position, with a row for each direction of the field. An element's sites are numbered in the structure's order.", "The listed frequencies are harmonic, at Γ and transverse, with each degenerate set given once. Stability away from Γ wasn't calculated."], "caution": "Some of these results are doubtful; see the notes after them.", "structure": {"cell": {"a": 3.654, "c": 25.48}, "sites": [["Sc", "4e", 0, 0, 0.3531], ["Ti", "4e", 0, 0, 0.0709], ["O", "2a", 0, 0, 0], ["O", "8g", 0, 0.5, 0.0921], ["Se", "4e", 0, 0, 0.1924]], "relaxed_in": "r²SCAN", "starting_structure": "a calculated one from the Alexandria database"}, "values": {"static_permittivity": 28.5, "electronic_permittivity": 7.3, "ionic_permittivity": 21.2, "refractive_index": 2.7, "principal_refractive_indices": [2.582, 2.76, 2.76], "birefringence": 0.178, "reflectance_below_the_gap": 0.211, "electronic_polarisability_Å3_per_formula_unit": 27.5, "static_permittivity_tensor": [[35.1, 0, 0], [0, 35.1, 0], [0, 0, 15.3]], "electronic_permittivity_tensor": [[7.62, 0, 0], [0, 7.62, 0], [0, 0, 6.67]], "born_charges_e": [{"site": "Sc", "mean": 3.73, "tensor": [[4.37, 0, 0], [0, 4.37, 0], [0, 0, 2.44]]}, {"site": "Ti", "mean": 6.49, "tensor": [[6.2, 0, 0], [0, 6.2, 0], [0, 0, 7.06]]}, {"site": "O1", "mean": -3.31, "tensor": [[-0.86, 0, 0], [0, -0.86, 0], [0, 0, -8.2]]}, {"site": "O2", "mean": -3.1, "tensor": [[-2.06, 0, 0], [0, -5.25, 0], [0, 0, -1.99]]}, {"site": "Se", "mean": -2.37, "tensor": [[-2.83, 0, 0], [0, -2.83, 0], [0, 0, -1.44]]}], "infrared_active_frequencies_cm-1": [115, 156, 173, 208, 244, 263, 447, 610, 886], "permittivity_that_each_adds": [3.58, 1.0, 1.0, 2.77, 9.6, 0.27, 0.99, 1.4, 0.62], "other_optical_frequencies_cm-1": [46, 102, 129, 189, 236, 242, 271, 284, 370, 592, 611], "highest_polar_longitudinal_frequency_cm-1": 1018}, "ground_state": {"method": "r²SCAN", "program": "dft", "energy_above_hull_meV_per_atom": 72, "magnetic_order": "none"}, "notes_on_the_results": {"notes": ["The k-mesh may be coarse for the vibrations. It wasn't refined further, since a small error in their forces would change the static permittivity by under 4%.", "The least direct gap is only 0.59 eV in r²SCAN, whose gaps are usually too narrow, so the electronic permittivity and the figures that grow with it may be too large. In our tests r²SCAN's ε∞ was 7% above measurement in GaAs, but 29% in Cu₂O, whose band edge has d states.", "Of the 21.2 that the ions add to the mean permittivity, 9.60 comes from the vibration at 244 cm⁻¹ (kinetic energy 67% O and 33% Ti), 3.58 from that at 115 cm⁻¹ (56% Se, 26% Ti and 17% O) and 2.77 from that at 208 cm⁻¹ (73% O and 21% Sc). The polar vibrations' mean frequency, weighted by what each adds and taken over inverse squares, is 191 cm⁻¹.", "The lowest optical vibration's kinetic energy is 43% Se, 25% Sc, 17% Ti and 15% O, and the highest one's 89% O and 11% Ti.", "The structure's symmetry forbids piezoelectricity.", "The remaining notes are on the crystal's structure and ground state.", "At its size, the gap in r²SCAN is typically 20 to 40% too narrow, by our tests, and can be under half the real one."], "on_the_method": {"known_error": "In our tests against measurements, in r²SCAN, electronic permittivities over 5, in transition metals' compounds, were typically 16% too high (12 crystals), and static ones from 20 to 40 were 16% off (20, mostly measured at room temperature)."}}, "run_times": {"this_property": ["r²SCAN DFPT Γ-point phonons, permittivity and Born charges with their ground state (11 atoms, 200 k-points, further k-points of its own for the field's response): 53 s on 16 vCPUs (Intel Xeon)."]}}